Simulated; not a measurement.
{"formula": "Mn4GaAlC2", "space_group": "P-6m2", "property": "relaxed structure and formation energy", "method": {"name": "r²SCAN", "program": "dft", "known_error": "On magnetic metals in our tests, it missed measured formation enthalpies by 0.08 eV per atom and volumes by 2% on average. Its competing phases and elements may have used any of our builds. Put on one zero, their energies agreed within 0.13 meV per atom in nine of ten, but about one magnetic run in fifty ended in another state."}, "notes": ["A learned potential took the relaxation's first steps, and DFT finished it. No distortion of lower symmetry was looked for, except any that an order of spins or orbitals brings, so the crystal may be unstable against one.", "In our tests the cohesive energies of 22 transition metals missed by 0.4 eV per atom on average, and a compound carries its elements' errors in proportion.", "The states at the Fermi level are averaged over about 0.1 eV.", "A label such as Mn1 counts that element's sites, in the structure's order.", "Our list of phases has no other structure of this formula, so none was compared.", "r²SCAN can give a metal moments that are too large, or that the real one lacks, and can choose the wrong order."], "values": {"formation_energy_eV_per_atom": -0.188, "energy_above_hull_meV_per_atom": 4, "cohesive_energy_eV_per_atom": 4.51, "band_gap_eV": 0.0, "states_at_fermi_level_per_eV_per_atom": 0.36, "unenhanced_sommerfeld_coefficient_mJ_per_K2_per_mol_of_atoms": 0.84, "density_g_per_cm3": 6.26, "volume_Å3_per_atom": 11.29, "magnetic_order": "antiferromagnetic", "kind_of_order_is_decided_in_this_method": true, "net_moment_μB_per_formula_unit": 0.0, "dimensions_of_bonding": 3, "is_polar": false, "nearest_neighbours_Å": {"Mn–C": 1.98, "Mn–Ga": 2.65, "Mn–Al": 2.68}, "neighbours": {"Mn1": "3 C at 1.98 Å, 3 Al at 2.68 Å and 9 Mn (3 at 2.73 and 6 at 2.87 Å)", "Mn2": "3 C at 1.98 Å, 3 Ga at 2.65 Å and 9 Mn (3 at 2.73 and 6 at 2.87 Å)", "Ga": "6 Mn at 2.65 Å and 6 Ga at 2.87 Å [anticuboctahedron]", "Al": "6 Mn at 2.68 Å and 6 Al at 2.87 Å [anticuboctahedron]", "C": "6 Mn at 1.98 Å [CMn₆ octahedron]"}, "lowest_mixture_of_other_formulas": [{"formula": "Mn6GaAlC2", "space_group": "P4/mmm", "share_of_atoms": 0.417, "formation_energy_eV_per_atom": -0.192, "structure_is_from": "our own calculations"}, {"formula": "Mn2GaC", "space_group": "P6_3/mmc", "share_of_atoms": 0.333, "formation_energy_eV_per_atom": -0.173, "structure_is_by_analogy": true}, {"formula": "MnAl", "space_group": "P4/mmm", "share_of_atoms": 0.167, "formation_energy_eV_per_atom": -0.324, "structure_is_from": "the Materials Project"}, {"formula": "C", "share_of_atoms": 0.083}], "energy_above_that_mixture_meV_per_atom": 4}, "structure": {"cell": {"a": 2.866, "c": 12.692}, "sites": [["Mn", "2g", 0, 0, 0.3338], ["Mn", "2h", "1/3", "2/3", 0.1632], ["Ga", "1a", 0, 0, 0], ["Al", "1d", "1/3", "2/3", 0.5], ["C", "2i", "2/3", "1/3", 0.2488]], "relaxed_in": "r²SCAN", "before_relaxation": {"source": "a calculated one, made by putting other elements into a structure from the Materials Project or the Crystallography Open Database and relaxing it with the learned potential PET-OMat", "space_group": "P-6m2", "cell": {"a": 2.881, "c": 12.379}, "sites": [["Mn", "2g", 0, 0, 0.3337], ["Mn", "2h", "1/3", "2/3", 0.1647], ["Ga", "1a", 0, 0, 0], ["Al", "1d", "1/3", "2/3", 0.5], ["C", "2i", "2/3", "1/3", 0.2485]]}}, "notes_on_the_results": {"notes": ["The hull is built from a list of measured and predicted phases of these elements, in the same method. Most of those were relaxed by a learned potential and then loosely by DFT, which in a few left the potential's cell as it was. Where a further search of such a phase's structure and magnetic order ended lower and lowers the hull, that result counts.", "Through its 3 C, each Mn shares edges with 3 Mn, and corners with 9 Mn (Mn–C–Mn 93 to 180°). That count leaves out Ga and Al.", "The formation energy is relative to antiferromagnetic δ-Mn (lower in r²SCAN than its usual form), α-Ga, fcc Al and graphite."]}, "run_times": {"relaxation_and_ground_state": ["The learned potential PET-OMat, first guess at the structure, which DFT may not use (8 atoms): 7 s on 4 vCPUs (AMD EPYC).", "r²SCAN single point, 28 runs: from 5 s (8 atoms, 128 k-points, spin-polarised) to 1.7 min (8 atoms, 1,156 k-points, spin-polarised) on 4 vCPUs, summing to 13 min.", "r²SCAN relaxation, 4 runs (8 atoms, 507 k-points, spin-polarised): from 23 s (6 steps) to 35 s (7 steps) on 4 vCPUs (Intel Xeon 6975P-C), summing to 1.9 min.", "r²SCAN relaxation (8 atoms, 1,156 k-points, spin-polarised, 5 steps): 21 s on 16 vCPUs (Intel Xeon).", "r²SCAN single point (16 atoms, 392 k-points, spin-polarised, light settings): 44 s on 4 vCPUs (Intel Xeon 6975P-C).", "r²SCAN single point with band energies (8 atoms, 1,156 k-points, bands at 338 k-points, spin-polarised): 40 s on 4 vCPUs (Intel Xeon 6975P-C).", "Together these used 71 vCPU-minutes."]}}